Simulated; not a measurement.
{"formula": "Mg2Ir3PdSi4", "space_group": "P-4m2", "property": "optical response and colour of a metal", "method": {"name": "r²SCAN", "program": "dft", "known_error": "In our tests on 21 metals, its reflectance near 633 nm missed the measured one by 4 percentage points in the median, but by 19 to 28 in copper, TiN and AuAl₂, and in an earlier test by 38 in VN."}, "notes": ["The spectrum is that of independent particles, without local fields or spin–orbit coupling. The free electrons' damping isn't calculated, but taken as 0.1 eV. The transitions between bands are smeared by 0.1 eV, and their lifetimes, which would smooth peaks and dips, are left out.", "A reflectance is a flat surface's at normal incidence, and the colour is that of its mirror reflection in daylight. They and ε are means over polarisations. The film is free-standing and has that mean ε, and the sunlight is AM1.5G. The sphere is far smaller than the wavelength, and a value for a range is a mean over photon energy.", "The lowest plasmon is taken as the first energy at which ε₁ rises through zero with an ε₂ under 2, or under 5 if that zero is sharp. The strongest peak of energy loss can lie far higher. Over 8 eV ε₁ often grazes zero, so the plasmon can be many eV wide, and another zero could have counted. Its energy hasn't been tested against measurement."], "structure": {"cell": {"a": 3.902, "c": 10.341}, "sites": [["Mg", "2g", 0, 0.5, 0.2509], ["Pd", "1a", 0, 0, 0], ["Ir", "1b", 0.5, 0.5, 0], ["Ir", "2g", 0, 0.5, 0.6369], ["Si", "1c", 0.5, 0.5, 0.5], ["Si", "1d", 0, 0, 0.5], ["Si", "2g", 0, 0.5, 0.8642]], "relaxed_in": "r²SCAN", "starting_structure": "a guess, made by putting other elements into a known structure and scaling its cell"}, "values": {"unscreened_plasma_energy_of_free_electrons_eV": 4.06, "least_unscreened_plasma_energy_over_polarisations_eV": 2.92, "polarisation_of_plasmon_and_onset": "across c", "lowest_plasmon_eV": 19.66, "interband_onset_eV": null, "reflectance_percent": {"450 nm": 58, "550 nm": 56, "633 nm": 59, "650 nm": 60}, "permittivity_at_633_nm": {"ε1": -6.0, "ε2": 22}, "interband_ε2": {"0.5 eV": 52, "0.75 eV": 53, "1 eV": 42, "1.25 eV": 36, "1.5 eV": 31, "2 eV": 21, "3 eV": 9.4, "5 eV": 6.3}, "plasmonic_quality_−ε1/ε2_at_633_nm": 0.27, "colour_CIELAB": {"L*": 80, "a*": 0, "b*": 0, "C*": 0}, "sunlight_absorbed_by_an_opaque_piece_percent": 38, "daylight_through_a_10_nm_film_percent": 23, "width_of_hyperbolic_range_eV": 0.0, "absorption_of_a_small_sphere_in_water_um2_per_um3": {"400 to 700 nm": 18, "700 to 1350 nm": 4.8}, "mean_interband_ε2_from_800_to_2500_nm": 42}, "ground_state": {"method": "r²SCAN", "program": "dft", "energy_above_hull_meV_per_atom": 67, "magnetic_order": "none"}, "notes_on_the_results": {"notes": ["The free electrons' plasma energy is 4.06 eV (4.5 across c and 2.9 along c). The plasmon is given for light polarised across c, where the crystal conducts best. That polarisation's ε₁ first rises through zero at 4.17 eV, but with an ε₂ of 6.7 that is too damped to count as a plasmon. The lowest zero that is sharp, or has little loss, is the plasmon at 19.66 eV.", "For light polarised across c, the ε₂ of the transitions between bands is already over 1 at 0.3 eV, the lowest energy that is looked at, so no onset is given. A clear window, in which it stays under 1 just above the plasmon, is looked for only where the plasmon lies under 5 eV.", "At 633 nm, by axis, ε is −4.0 + 15i across c and −10 + 37i along c. Depending on the polarisation, it reflects 55% across c and 68% along c, a contrast of 13 points.", "The absorption of a small sphere of it in water has no strong, clear peak between 0.5 and 5 eV, but rises to 60 μm² per μm³ by 5 eV. The sphere's plasmon needs ε₁ near −3.5 and a small ε₂.", "From 4.17 eV to 5.14 eV, ε₁ is negative for one polarisation and positive for another, and that is the widest of several such stretches. But to count as hyperbolic it has to be larger in size than ε₂ in both, and no such range is 0.05 eV wide. Within that stretch it comes nearest at 4.72 eV, where ε is 1.4 + 6.3i across c and −1.2 + 6.6i along c."]}, "run_times": {"this_property": ["r²SCAN single point with independent-particle optics (10 atoms, 384 k-points, 192-point k-mesh for the optics, 124 bands, k·p interpolation between the k-points): 67 s on 4 vCPUs (AMD EPYC)."]}}